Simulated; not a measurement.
{"formula": "CaY2Ag2", "space_group": "P4/mbm", "property": "orbital make-up of the electronic states", "method": {"name": "r²SCAN, with Löwdin's projections of the states", "program": "our DFT code", "known_error": "In our tests on 61 crystals, our DFT code and VASP agreed within 0.05 eV on a centre and 1 point on a share nine times in ten, but another choice of orbitals often changes a share by 10 to 60% of itself, and typically moves a centre by 0.1 eV, or by 0.3 for an early metal's d and 0.7 for a metal's p."}, "notes": ["Our DFT code projects the states on free atoms' orbitals, made orthogonal by Löwdin's method, and our own script averages over energy, so counts and shares are approximate.", "A shell's centre is the mean energy of the middle 80% of its filled states, over all its element's atoms, and its marks are the means around their 10% and 90% points. Its count includes its share of the bonds, so a formally empty shell has one too.", "Energies are from the Fermi level, and states are counted down to −12 eV, or −17 for Y 4d. A shell may have gaps between its marks, so its centre is a mean and needn't be a level. Weight in a distant band can pull a mark far out, and the centre too.", "Densities of states are of both spins, and are converged to about 5%, except beside narrow peaks and in dips. Those at the Fermi level are averaged over about 0.1 eV, so beside a steep edge they take in its tail.", "The rest of the states lies in shells that aren't named, such as most elements' outer s, or in no orbital, as between the atoms. Most metals' empty p shells aren't projected on, so their neighbours' counts and shares take in part of that weight.", "The empty d shell of Ca is projected on for the shares, and not for the counts.", "The d shells of Ca and Y are wide enough to take in part of the neighbours' states, so their weight in the filled states and at the Fermi level can be too high."], "values": {"filled_shells": {"Y 4d": {"electrons_per_atom": 2.2, "centre_eV": -1.49, "lower_mark_eV": -4.8, "upper_mark_eV": -0.1}, "Ag 4d": {"electrons_per_atom": 9.7, "centre_eV": -5.26, "lower_mark_eV": -5.6, "upper_mark_eV": -4.9}}, "states_at_the_fermi_level_per_eV_per_atom": 1.07, "mean_states_per_eV_per_atom_in_ranges_from_the_fermi_level": {"−1.5 to 0 eV": 0.6, "−0.3 to 0 eV": 0.96, "0 to 0.3 eV": 1.24, "0 to 1.5 eV": 1.11}, "shares_at_the_fermi_level_percent": {"Y 4d": 62, "Ca 3d": 10, "Ag 4d": 2, "the rest": 26}, "states_at_the_fermi_level_per_eV_per_atom_of_its_element": {"Ca 3d": 0.56, "Y 4d": 1.66, "Ag 4d": 0.044}}, "structure": {"cell": {"a": 8.419, "c": 3.802}, "sites": [["Ca", "2a", 0, 0, 0], ["Y", "4h", 0.1573, 0.6573, 0.5], ["Ag", "4g", 0.3691, 0.8691, 0]], "relaxed_in": "r²SCAN", "starting_structure": "a calculated one from the Alexandria database"}, "ground_state": {"method": "r²SCAN", "program": "our DFT code", "energy_above_hull_meV_per_atom": 55, "magnetic_order": "none"}, "notes_on_the_results": {"notes": ["Within 1.5 eV of the Fermi level the density of states, per eV and atom and averaged over about 0.1 eV, is highest (1.61) at +0.75 eV. Within 1.5 eV of the Fermi level it is lowest (0.25) at −1.15 eV."]}, "run_times": {"this_property": ["Our DFT code, r²SCAN single point with density of states, 2 runs (10 atoms, 225 k-points, 1,088-point k-mesh for the density of states): 19 to 21 s each on 16 vCPUs (AMD EPYC).", "Of these, the runs added for the analysis of the shells (methods run: r²SCAN) used 5.1 vCPU-minutes.", "Of these, the runs added for the analysis of the Fermi level (methods run: r²SCAN) used 5.6 vCPU-minutes.", "A calculation may also rest on runs that weren't added for it."]}}